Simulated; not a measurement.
{"formula": "SiC", "space_group": "P6_3mc", "property": "point defect", "of": {"defect": "Ga on Si's site", "site": ["Si", "2b", "1/3", "2/3", 0.2501]}, "method": {"name": "r²SCAN supercell at one k-point, searched from several starting structures in PBEsol, corrected for its size, and set against HSE06's band edges, with the energies of the states that are stable or nearly so from a larger supercell of 184 atoms", "program": "VASP 6.6.1, with our DFT code for the band edges and the permittivity, and pydefect 0.10.1 for the correction", "known_error": "Twenty-four acceptors' levels were 0.26 eV from measured ones on average, and mostly too deep, and localised holes were up to 0.8 eV too deep; formation energies were 0.5 eV off for Schottky and Frenkel pairs, nearly all in halides, and a like calculation of neutral oxygen vacancies was 0.8 eV off; those tests had no larger supercell, with which 21 acceptors' error fell from 0.22 to 0.16 eV."}, "notes": ["The remaining notes are on the crystal's structure and ground state.", "A crystal with this formula and space group has been made, but this one began from another, predicted structure, and needn't have the same arrangement of atoms.", "The gap in r²SCAN is typically 20 to 30% too narrow, by our tests."], "caution": "Some of these results are doubtful; see the notes after them.", "structure": {"cell": {"a": 3.078, "c": 10.076}, "sites": [["Si", "2a", 0, 0, 0], ["Si", "2b", "1/3", "2/3", 0.2501], ["C", "2a", 0, 0, 0.1874], ["C", "2b", "1/3", "2/3", 0.4381]], "relaxed_in": "r²SCAN", "starting_structure": "a calculated one from the Alexandria database"}, "values": {"host_band_gap_eV": 3.14, "stable_charges": [0, -1], "further_charges_may_be_stable": true, "transition_levels": [{"charges": "0/-1", "above_valence_band_eV": 0.37, "below_conduction_band_eV": 2.77}], "formation_energy_with_fermi_level_at_valence_band_top_eV": {"0": 2.38, "-1": 2.75}, "formation_energy_with_fermi_level_in_mid_gap_eV": 1.18, "growth_for_these_energies": {"favours_the_defect": "most", "chemical_potentials_from_elements_at_0_K_eV": {"Ga": 0.0, "Si": -0.6}, "in_equilibrium_with": ["elemental C", "elemental Ga"]}, "unpaired_electrons": {"0": 1, "-1": 0}}, "measured": ["Measured on SiC (4H, P63mc): defect level above the valence band 0.3 eV (for Ga, acceptor).", "Measured on SiC (4H, P63mc): defect level above the valence band 267 meV (for Ga, acceptor, cubic site, photoluminescence).", "Measured on SiC (4H, P63mc): defect level above the valence band 267 meV, or 0.267 eV (for Ga, acceptor, photoluminescence)."], "ground_state": {"method": "r²SCAN", "program": "our DFT code", "energy_above_hull_meV_per_atom": 0, "magnetic_order": "none"}, "notes_on_the_results": {"notes": ["Charges from +1 to −1 were calculated, in a supercell of 96 atoms whose images lie 10.1 Å apart. There, at one mean-value k-point, away from Γ, VASP relaxed 16 defect structures with PBEsol, and then, with r²SCAN, the best at each charge that the defect held. A relaxation stops, often at its first step in the second functional, once it is predicted to gain under 4 meV more in the first or 8 meV in the second, and that gain is counted. One that runs out of steps may have up to 50 meV left. The size correction (after Kumagai and Oba) uses a static permittivity of 9.8 to 10.4 by axis. Each of two sites of Si had its own search through the charges. The numbers here are for the site Si2, on which the defect costs least in r²SCAN, to within 0.05 eV, at a charge of 0.", "Aligned by the mean electrostatic potential, HSE06's valence-band top lies 0.49 eV below r²SCAN's, and its conduction-band bottom 0.04 eV above r²SCAN's, whose gap is 2.61 eV with the supercell's settings. Unless it is said below, a deep level stays put while those edges move, so its depth changes by that edge's shift.", "With r²SCAN, VASP also relaxed the states that are stable or nearly so in a larger supercell, of 184 atoms whose images lie 13.0 Å apart, and corrected them likewise. That changed their energies by +0.01 eV at 0 with the hole trapped and −0.01 eV at −1. The results include those changes, while the structures, the relaxation that follows a capture and any other state's energy are the first cell's. Counting from the valence-band top, the first cell alone gave (0/−1) at 0.40 eV.", "At the level (0/−1) the hole is localised on and around one C (one with 1 Ga and 3 Si neighbours), though it is at the point of spreading. Its energy is taken from the orbital that it empties, in the distorted cell with that orbital filled, since r²SCAN would spread it out, and moves with the valence-band top from r²SCAN to HSE06. It isn't known whether the defect can turn positive, since no starting structure put a second hole into the first one's distortion.", "At a charge of −1, it has 4 C at 2.00 Å, where Si had 4 C at 1.89 Å. At a charge of 0 the defect has the localised hole. 24% of its orbital is on one C, with 11% on one Ga and 13% in all on two more C nearby. The first C's 3 bonds to Si, of 1.84 Å, lengthen by 0.03 Å, and its bond to Ga, of 1.99 Å, lengthens by 0.17 Å.", "The following capture's numbers are only for information, and aren't settled, since the carrier is loosely trapped, and in GaN such a one's emission came out 0.8 eV too low. At a charge of 0 the defect can capture an electron from the conduction-band bottom, which frees 2.77 eV. The atoms then move, by 1.1 amu^½ Å in mass-weighted distance, and give 0.41 eV to phonons, so the emission peaks at 2.36 eV. Of that relaxation, 0.09 eV is the correction for the cell's size, mostly for the ions' polarisation beyond it. The motion and its forces are only those within the cell. By the forces that set off that motion, the phonons' mean energy is 70 meV, and so the Huang–Rhys factor is 5.8. That makes the band 0.40 eV wide at half its height in the cold, and 0.43 eV at 300 K. The two states' parabolas cross 3.4 eV up, which is the classical barrier to capture without light. Any error in HSE06's gap passes into these energies.", "The levels on the other site are only for information, and are from r²SCAN's energies in the first supercell, counted from HSE06's valence-band top. On Si1 it costs 0.06 eV more in mid-gap, and has (0/−1) at 0.21 eV.", "With the Fermi level less than 0.39 eV below the conduction-band bottom its energy is below zero, so it would form until it had pushed the Fermi level back.", "In GaN, two holes that spread as far over their neighbours as this one still came out about 0.2 eV too deep in the larger supercell. Only the nearest neighbours are listed, so longer bonds may be left out. An element's sites are numbered in the order in which the structure lists them. HSE06 often makes so wide a gap too narrow, by a few tenths of an eV or, in the widest, by over 2 eV, so levels may lie further from one edge or both than is given, and one just inside the true gap may be missed. The edges' error also passes into the formation energies of charged states, and of those with a shallow or localised carrier.", "The remaining notes are on the crystal's structure and ground state.", "Another structure of this formula is level with the crystal within the error of its estimate. The estimate rests on a stored DFT result in VASP's r²SCAN, shifted by a fit to the scale of our DFT code's r²SCAN. Only the shift depends on a structure that a learned potential relaxed."]}, "run_times": {"this_property": ["Our DFT code, r²SCAN single point (8 atoms, 192 k-points): 10 s on 4 vCPUs (Intel Xeon).", "Our DFT code, HSE06 single point with band energies (8 atoms, 192 k-points, bands at 2 k-points): 10 s on 16 vCPUs (Intel Xeon).", "Our DFT code, r²SCAN single point with band energies (8 atoms, 300 k-points, bands at 4 k-points): 7 s on 4 vCPUs (Intel Xeon).", "Our DFT code, r²SCAN DFPT Γ-point phonons, permittivity and Born charges with their ground state (8 atoms, 192 k-points, 192-point k-mesh for the density and further k-points of its own for the field's response): 13 s on 16 vCPUs (Intel Xeon).", "pydefect, finite-size charge corrections, 22 runs: 2 to 3 s each on 4 vCPUs (AMD EPYC), summing to 46 s.", "Its runs, timed or not, include those on the perfect crystal, and any on an element, but not those behind its hull of competing phases."]}}